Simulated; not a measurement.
{"formula": "CuAlP2S6", "space_group": "R3", "property": "Pockels effect", "method": {"name": "r²SCAN perturbation theory for χ⁽²⁾, the Raman tensors and the Born charges, and r²SCAN+rVV10 finite displacements for the vibrations at Γ, in a clamped cell at 0 K and at low optical frequency", "program": "The DFT code, with our own scripts for combining those by Veithen, Gonze and Ghosez's formula", "known_error": "In our tests on ten bulk crystals with gaps over 1.5 eV in r²SCAN, a main entry was typically 16% from the measured one and 0.6 to 1.3 times it, but three or four times off against films of AlN and GaN, and other entries were rougher."}, "notes": ["r is in Voigt's notation, with x along a and z along c. Symmetry gives the entries that aren't listed, and all change sign in the inverted crystal.", "Each largest value is over all polarisations of the light and directions of the field. The field's sense, which isn't given, is the one that makes r positive, and its parts' signs follow that.", "A field E changes the refractive index n by −n³rE/2.", "Copper's filled 3d levels lie too high in r²SCAN, which often makes the gap far too narrow, so the electrons' response may be several times too large.", "The remaining notes are on the crystal's structure and ground state.", "r²SCAN+rVV10 puts Cu's and Ag's filled d levels too high, so such a compound's gap is typically 0.6 to 1.1 eV too narrow, and can close."], "structure": {"cell": {"a": 5.952, "c": 19.341}, "sites": [["Cu", "3a", 0, 0, 0], ["Al", "3a", 0, 0, 0.4106], ["P", "3a", 0, 0, 0.6802], ["P", "3a", 0, 0, 0.793], ["S", "9b", 0.0055, 0.3501, 0.1514], ["S", "9b", 0.0191, 0.6426, 0.9856]], "relaxed_in": "r²SCAN+rVV10", "starting_structure": "a calculated one, made by putting other elements into a structure from the Materials Project or the Crystallography Open Database and relaxing it with the learned potential PET-OMat"}, "values": {"largest_r_pm_per_V": 1.73, "largest_n3r_pm_per_V": 15.2, "largest_n3r_over_the_permittivity_along_the_field_pm_per_V": 3.07, "of_the_largest_r": {"light_polarised": "along c", "field": "along c", "electrons_part_pm_per_V": 0.51, "ions_part_pm_per_V": 1.21, "clamped_permittivity_along_the_field": 4.94, "vibrations_that_give_most": [{"frequency_cm-1": 64, "part_pm_per_V": 0.98, "kinetic_energy": "80% on Cu and 13% on S"}, {"frequency_cm-1": 258, "part_pm_per_V": -0.4, "kinetic_energy": "94% on S"}, {"frequency_cm-1": 365, "part_pm_per_V": 0.34, "kinetic_energy": "71% on S and 22% on Al"}]}, "r_pm_per_V": {"r33": 1.73, "r22": 0.38, "r11": -0.21, "r51": -0.14, "r13": -0.13, "r41": -0.02}, "electrons_parts_pm_per_V": {"r33": 0.51, "r22": 0.51, "r11": -0.22, "r51": -0.04, "r13": -0.02, "r41": 0.0}, "ions_parts_pm_per_V": {"r33": 1.21, "r22": -0.12, "r11": 0.01, "r51": -0.1, "r13": -0.1, "r41": -0.02}, "refractive_indices_for_light_polarised": {"across c": 2.695, "along c": 2.064}}, "ground_state": {"method": "r²SCAN+rVV10", "program": "dft", "energy_above_hull_meV_per_atom": 3, "magnetic_order": "none"}, "notes_on_the_results": {"notes": ["The electrons' response keeps r²SCAN's own gap, which is about 2.6 eV on its k-mesh, though a mesh can miss the band edges. The cell is clamped, as above its acoustic resonances, so the part that a piezoelectric strain adds is left out.", "The product n³r is largest for about the same light and field as r.", "The ratio of n³r to the clamped permittivity along the field is largest for about the same light and field as r."]}, "run_times": {"this_property": ["r²SCAN DFPT Raman tensors and χ⁽²⁾ with their ground state (10 atoms, 4×4×4 k-mesh, 6×6×6 k-mesh for the density and further k-points of its own for the field's response): 2.0 min on 16 vCPUs (Intel Xeon).", "r²SCAN+rVV10 finite-difference Γ-point phonons with their ground state (10 atoms, 81 k-points): 3.0 min on 4 vCPUs (Intel Xeon 6975P-C).", "r²SCAN DFPT permittivity and Born charges with their ground state (10 atoms, 81 k-points, further k-points of its own for the field's response): 29 s on 4 vCPUs (Intel Xeon 6975P-C).", "Together these used 46 vCPU-minutes."]}}